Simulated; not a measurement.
{"film": "hydrogenated amorphous silicon carbide (SiC:H) with 42% H", "guest": "Ag", "method": "Plane-wave PAW DFT in our DFT code, at Γ, in fixed periodic cells with one added atom of the guest. Many starts were proposed by a learned potential, and r²SCAN found every structure here, with a cutoff of 330 eV, coarse grids and a held total spin. Energies are single points at those structures, with a free spin and the program's search for lower electronic states, in r²SCAN, r²SCAN+rVV10 and PBEsol at 570 eV, and in HSE06 and DD-PBE0 at 510 eV. (The cutoffs are smooth, and the program's warnings quote their upper ends, 10% higher.) Another method may prefer another site, spin or path than r²SCAN's. DD-PBE0 is PBE0 with 1/ε∞ of exact exchange, here 0.24. A full shell with a wide gap was tested for a magnetic state only in r²SCAN. There is no spin–orbit coupling, and no thermal or zero-point term. A cell's highest filled and lowest empty Kohn–Sham levels are given where they lie at the guest, shifted for its images, which can put them outside the gap.", "cells": "The film is modelled by 5 periodic cells, with no surface, which were chosen from 12 for a low energy and a wide gap. Each was built from chosen groups, with no dangling bond, by Wooten, Winer and Weaire's bond switching on our own rough springs, at a chosen 1.95 g/cm³, so its chemistry is assumed, and a deposited film has more defects. The learned potential PET-MAD-S 1.6 then relaxed each, with or without a brief anneal, and kept whichever of 70 or more local disturbances lowered it, and r²SCAN+rVV10 relaxed it to zero stress. This record uses 3 of them.", "check_against_measurements": "We found no measured energy of solution or charge level to check these against. Ten ions' bonds in silica, two silicate glasses and As₂Se₃ were a mean of 3.7% from those in X-ray absorption, and mostly too long, which missed our mark of 3%. The measured ions have compensating charges nearby, which these lack, and six are in a glass of another composition.", "known_errors": "Cells scatter by a median 0.14 eV, and in 10 trials another seed's first search moved the stablest energy by a mean of 0.15 eV (each about 6% of a typical one), and at worst by 0.65 eV. In cells four times as large, 9 energies at charge +1 moved by a mean of 0.02 eV (about 1%), 16 at +2 by 0.10 eV (2%), and 10 at higher charges by 0.25 eV (5%), and at worst by 0.53 eV. About a tenth of charged sites have a potential that is centred away from the guest, and can be further off. VASP's r²SCAN, at the same structures, differed from 21 energies of solution by a mean of 0.04 eV (1.5%). A search twice as hard found a site over 0.1 eV lower for 16 of 81 charges, and ended that much higher for 3. Real films have rarer and deeper sites, and other defects, than a few small cells do, and their density may differ.", "film_alone": {"atoms_in_a_cell": {"Si": 40, "C": 44, "H": 60}, "density_g_per_cm3": 1.98, "r²SCAN_permittivity_at_Γ_as_a_median_of_three_cells": {"static": 5.76, "optical": 4.25}, "gap_at_Γ_eV": {"r²SCAN": 3.09, "r²SCAN+rVV10": 3.06, "PBEsol": 2.67, "HSE06": 3.7, "DD-PBE0": 4.37}}, "definitions": "An energy of solution is that of moving one atom from its own crystal (fcc Ag, relaxed in each semilocal method on a dense mesh), or from the vacuum, to the lowest site found in a cell. Any electrons go to or from the middle of that method's gap. A real contact sets another Fermi level, and each eV higher adds the charge × 1 eV, so a negative energy needn't mean that the metal dissolves. A charge is the whole cell's, and needn't be the guest's oxidation state. Its images are corrected by Kumagai and Oba's scheme. Charges from −1 to +2 were tried. A learned potential relaxed over 100 starts in a cell, in its voids and its bonds, and at each charge r²SCAN relaxed the lowest few and some others. The guest replaces no atom, so a slow reaction with the film could end lower. A charge has values only if r²SCAN leaves no loose electron, hole or spin in the film in at least half of the cells, though the film's own bonds may take up or give a pair of electrons. A level under 0 or over the gap lies in a band. Two of the film's atoms count as bonded up to 0.33 Å over their covalent radii's sum, unless both are Si, Ge, B or P and they share two or more N, O or C neighbours. A bond is listed as broken or made only if their distance also changes by over 0.5 Å, and a metal's contacts with metals, Si or Ge aren't listed.", "stablest_charge_at_mid-gap": {"r²SCAN": "−1", "r²SCAN+rVV10": "−1", "PBEsol": "−1", "HSE06": "0", "DD-PBE0": "−1"}, "its_mean_energy_of_solution_eV": {"from_its_crystal": {"r²SCAN": 1.99, "r²SCAN+rVV10": 1.94, "PBEsol": 2.02}, "from_the_free_atom": {"r²SCAN+rVV10": -1.23, "PBEsol": -1.07, "HSE06": -0.17}}, "references'_moments_μB": {"the_free_atom": 1.0}, "mean_charge_levels_over_the_valence_edge_eV": {"r²SCAN": {"+1/0": 1.23, "0/−1": 1.35}, "r²SCAN+rVV10": {"+1/0": 1.22, "0/−1": 1.33}, "PBEsol": {"+1/−1": 1.15}, "HSE06": {"+1/0": 1.68, "0/−1": 1.86}, "DD-PBE0": {"+1/0": 2.02, "0/−1": 2.18}}, "methods_agree_on": {"the_stablest_charge": false, "the_sign_from_its_crystal": true, "the_sign_from_the_free_atom": true}, "by_charge": {"−1": {"mean_from_its_crystal_eV": {"r²SCAN": 1.99, "r²SCAN+rVV10": 1.94, "PBEsol": 2.02}, "mean_from_the_free_atom_eV": {"r²SCAN+rVV10": -1.23, "PBEsol": -1.07, "HSE06": -0.17}, "r²SCAN_lowest_sites": {"cell 1": {"from_its_crystal_eV": 2.29, "charge_correction_in_that_eV": 0.31, "film's_bonds_changed": {"broken": {"Si–H": 1}}, "neighbours_Å": "H 1.66, Si 2.43", "cell's_moment_μB": 0, "atoms_within_3.6_Å_of_the_guest_xyz": "H 0.18 -0.84 1.42; H 2.19 -0.46 -0.75; Si -0.05 2.00 -1.37; H 0.67 -1.46 -1.99; H -0.83 -2.30 -1.04; H -2.39 0.80 -0.93; H -0.40 2.48 1.08; H 2.72 0.85 0.29; C -0.94 2.88 0.21; C 2.97 0.29 -0.62; H -1.91 2.37 0.27; H 1.50 1.11 2.55; H -0.35 -2.56 1.85; C -2.74 0.47 -1.91; H 2.36 -1.76 1.65; H -0.32 1.39 3.13; Si 0.20 -0.95 -3.30; Si -1.40 0.82 -3.17"}, "cell 2": {"charge_correction_in_that_eV": 0.26, "film's_bonds_changed": {"broken": {"Si–C": 2, "Si–H": 1}, "made": {"Si–Si": 1, "C–H": 1}}, "neighbours_Å": "H 1.89, H 2.06, H 2.35, Si 2.42", "cell's_moment_μB": 0, "highest_filled_level": {"over_the_film's_valence_edge_eV": 1.66, "share_on_the_guest": 0.08}, "atoms_within_3.6_Å_of_the_guest_xyz": "H -1.00 0.57 -1.50; H -0.59 -1.75 0.92; H 1.46 -0.91 -1.61; Si 2.33 0.28 0.56; H -0.23 -0.84 2.39; Si 0.10 0.94 -2.52; H -2.67 0.43 0.21; H 0.02 2.69 0.80; C 1.34 -0.52 -2.62; H 0.89 -2.66 -1.31; H -1.11 2.24 2.05; C 0.63 -1.16 2.97; Si -0.26 -3.20 0.72; Si 1.78 0.33 2.77; H 1.11 -1.97 2.42; C -0.95 2.95 1.23; H -1.72 2.65 -1.38; C 1.23 -3.26 -0.45; H 0.86 1.46 3.10; C -3.32 1.31 0.23; H -2.21 0.38 2.81"}, "cell 3": {"from_its_crystal_eV": 2.01, "charge_correction_in_that_eV": 0.26, "film's_bonds_changed": {"broken": {"Si–C": 2}, "made": {"Si–C": 1}}, "neighbours_Å": "H 2.15, H 2.21, Si 2.34, H 2.35", "cell's_moment_μB": 0, "atoms_within_3.6_Å_of_the_guest_xyz": "H 0.68 -0.02 2.04; H -0.84 0.96 1.80; Si -0.84 -0.36 -2.16; H 2.10 -0.23 -1.04; C 0.18 0.95 2.23; H 0.81 -2.28 -0.82; H -2.07 1.57 -0.31; H 0.53 -2.26 1.84; H 1.99 2.16 0.59; H -2.16 0.32 -2.30; H -2.98 -1.25 -0.47; Si 1.12 2.53 1.75; C 3.18 -0.43 -1.02; H 2.82 0.72 1.70; H -1.84 -2.51 1.43; H -0.59 -3.34 0.51; H 0.71 1.31 -3.14; C -2.26 2.57 -0.71; H 0.95 3.07 -1.43; C -1.44 -2.15 -2.43; C 0.16 0.47 -3.55"}}}, "0": {"mean_from_its_crystal_eV": {"r²SCAN": 2.19, "r²SCAN+rVV10": 2.14, "PBEsol": 2.24}, "mean_from_the_free_atom_eV": {"r²SCAN": -0.69, "r²SCAN+rVV10": -1.03, "PBEsol": -0.85, "HSE06": -0.17, "DD-PBE0": -0.18}, "r²SCAN_lowest_sites": {"cell 1": {"from_its_crystal_eV": 2.4, "film's_bonds_changed": "none", "neighbours_Å": "H 2.04, H 2.29, H 2.34", "cell's_moment_μB": 1.0, "guest's_Hirshfeld_moment_μB": 0.48, "highest_filled_level": {"over_the_film's_valence_edge_eV": 1.47, "share_on_the_guest": 0.36}, "lowest_empty_level": {"over_the_film's_valence_edge_eV": 2.19, "share_on_the_guest": 0.34}, "atoms_within_3.6_Å_of_the_guest_xyz": "H 1.19 1.11 -1.23; H -2.22 -0.15 0.54; H 0.86 -1.15 1.85; H 0.98 -0.97 -2.19; H -1.49 -2.01 -1.44; H -0.83 0.96 2.67; H 1.12 1.79 2.13; H 2.82 0.74 0.76; H -0.88 2.55 -1.47; H 3.03 -0.30 -0.65; H -2.16 0.99 -2.22; Si -3.20 -0.43 -0.58; H -1.51 -0.64 2.87; H 1.36 3.04 0.12; Si 1.27 2.06 -2.42; H -2.55 2.21 0.58; C 1.34 -1.66 2.73; H 0.36 -3.39 0.90; C -0.99 0.17 3.40; C -2.59 -1.98 -1.47"}, "cell 2": {"from_its_crystal_eV": 1.79, "film's_bonds_changed": {"broken": {"Si–C": 2, "Si–H": 1}, "made": {"Si–Si": 1, "C–H": 1}}, "neighbours_Å": "H 1.87, H 1.98, Si 2.42", "cell's_moment_μB": 1.0, "guest's_Hirshfeld_moment_μB": 0.07, "lowest_empty_level": {"over_the_film's_valence_edge_eV": 1.34, "share_on_the_guest": 0.07}, "atoms_within_3.6_Å_of_the_guest_xyz": "H -0.93 0.63 -1.50; H -0.57 -1.71 0.82; H 1.46 -0.86 -1.66; Si 2.36 0.33 0.45; H -0.27 -0.86 2.36; H -2.66 0.46 0.15; Si 0.11 0.98 -2.60; H 0.03 2.70 0.72; C 1.34 -0.47 -2.67; H 0.91 -2.63 -1.37; H -1.10 2.26 1.98; C 0.60 -1.17 2.92; Si 1.76 0.29 2.70; Si -0.25 -3.18 0.65; H 1.04 -2.01 2.40; C -0.93 2.96 1.16; H 0.87 1.46 2.92; C 1.24 -3.23 -0.52; H -1.71 2.69 -1.44; H -2.19 0.42 2.77; C -3.31 1.35 0.17"}, "cell 3": {"from_its_crystal_eV": 2.37, "film's_bonds_changed": "none", "neighbours_Å": "H 2.09, H 2.32", "cell's_moment_μB": 1.0, "guest's_Hirshfeld_moment_μB": 0.56, "highest_filled_level": {"over_the_film's_valence_edge_eV": 1.05, "share_on_the_guest": 0.45}, "lowest_empty_level": {"over_the_film's_valence_edge_eV": 1.94, "share_on_the_guest": 0.4}, "atoms_within_3.6_Å_of_the_guest_xyz": "H 0.58 -1.20 1.61; H -1.26 -1.89 -0.47; H -1.36 0.90 2.13; H 2.32 0.57 1.30; H 0.89 -2.01 -1.62; H 0.65 2.54 -1.36; H -2.01 -1.83 1.61; H -1.97 -1.37 -2.14; H 2.45 -2.17 -0.13; H 0.16 3.28 0.09; Si 1.08 -2.63 1.77; H 2.74 1.47 -1.54"}}}, "+1": {"mean_from_its_crystal_eV": {"r²SCAN": 2.5, "r²SCAN+rVV10": 2.45, "PBEsol": 2.39}, "mean_from_the_free_atom_eV": {"r²SCAN": -0.37, "r²SCAN+rVV10": -0.72, "PBEsol": -0.7, "HSE06": 0.0, "DD-PBE0": -0.01}, "r²SCAN_lowest_sites": {"cell 1": {"from_its_crystal_eV": 2.38, "charge_correction_in_that_eV": 0.25, "film's_bonds_changed": "none", "neighbours_Å": "H 1.85, H 1.90, H 2.22, H 2.33, H 2.34, Si 3.08", "cell's_moment_μB": 0, "lowest_empty_level": {"over_the_film's_valence_edge_eV": 1.99, "share_on_the_guest": 0.22}, "atoms_within_3.6_Å_of_the_guest_xyz": "H 1.08 1.11 1.01; H -0.60 -1.70 -0.59; H 1.40 -1.71 0.10; H -1.97 1.06 -0.64; H -1.42 -0.02 1.86; H -0.54 0.52 -2.51; C 0.41 1.03 -2.59; H 0.33 1.95 -2.00; Si 2.39 1.61 0.27; C -2.51 0.04 1.74; Si -3.07 0.20 -0.05; Si 2.01 0.04 -2.33; H 3.03 -0.67 -0.09; C 3.03 0.21 -0.72; H -1.20 -0.92 -2.77; Si -1.82 -2.59 -0.91; Si 1.75 -2.64 -1.03; C 1.48 -1.80 -2.71"}, "cell 2": {"from_its_crystal_eV": 2.57, "charge_correction_in_that_eV": 0.25, "film's_bonds_changed": "none", "neighbours_Å": "H 1.93, H 1.97, H 2.07", "cell's_moment_μB": 0, "atoms_within_3.6_Å_of_the_guest_xyz": "H 0.85 -1.37 1.07; H -0.30 0.09 -1.94; H -1.93 0.63 -0.39; H 2.20 1.35 -0.55; H 0.09 2.32 1.30; H -0.31 -2.63 -0.49; H 1.62 1.58 1.51; Si -2.14 1.72 0.68; Si 2.14 -0.88 1.78; Si -0.33 -1.29 -2.62; C 0.24 -2.62 -1.43; H 1.29 -2.45 -1.18; C -0.69 2.85 0.76; H -2.01 -2.28 0.03; C 1.97 0.89 2.28; H -0.27 -0.92 3.02; H -0.30 3.19 -0.19; C -2.31 0.78 2.29; H 1.36 1.01 3.17"}, "cell 3": {"from_its_crystal_eV": 2.55, "charge_correction_in_that_eV": 0.25, "film's_bonds_changed": "none", "neighbours_Å": "H 1.91, H 1.94, H 1.99", "cell's_moment_μB": 0, "atoms_within_3.6_Å_of_the_guest_xyz": "H 0.94 0.78 -1.46; H -1.49 -0.11 1.25; H -0.84 -1.14 -1.40; H 0.59 -0.54 2.42; Si -0.30 -2.57 -1.21; H -0.81 -2.56 1.15; C 0.06 -2.87 0.58; C 2.73 -1.22 0.40; H 1.73 1.53 1.97; H -2.77 1.09 -0.86; Si 1.62 -2.32 1.45; Si -2.92 0.45 1.55; Si 2.03 1.72 -2.07; C 1.19 -1.30 2.96; H 0.24 3.13 -1.52; H -2.38 -2.52 0.79; Si 3.52 0.49 0.51"}}}}, "charges_with_no_value": {"+2": "In r²SCAN a hole lies in the film, or in a new bond between its anions, in most or all of the cells."}, "doubts": ["Some of these results are doubtful; see the notes after them."], "notes_on_the_results": {"doubts": ["No lower charge than the stablest was tried."]}, "run_times": ["the guest's starting places, by geometry alone, 3 runs: 12 to 19 s each on 4 vCPUs (AMD EPYC 9755).", "relaxations with a learned potential, and not DFT, 24 runs (145 atoms): 3 to 37 s each on one shared H100.", "relaxations at each charge, in r²SCAN at the searches' cutoff, in our DFT code, 3 runs (145 atoms): 67 to 76 s each on one H100.", "single points in r²SCAN, then r²SCAN+rVV10, then PBEsol, with the search for lower states, in our DFT code, 12 runs (144 to 145 atoms): 31 to 192 s each on 8 vCPUs (AMD EPYC, AMD EPYC 9755).", "single points in HSE06, then DD-PBE0, with the search for lower states, in our DFT code, 3 runs (144 atoms): 13 to 19 s each on one H200.", "single points in HSE06, then DD-PBE0, with the search for lower states, in our DFT code, 9 runs (145 atoms): 14 to 33 s each on one H100.", "relaxations of the film with the guest taken out, in r²SCAN at the searches' cutoff, in our DFT code, 3 runs (144 atoms): 131 to 182 s each on 4 vCPUs (AMD EPYC 9755).", "relaxations at each charge, in r²SCAN at the searches' cutoff, in our DFT code (145 atoms): 82 s on 4 vCPUs (AMD EPYC 9755).", "single points in r²SCAN, with the search for lower states, in our DFT code, 2 runs (144 atoms): 43 to 181 s each on 8 vCPUs (AMD EPYC 9755).", "the free atom in r²SCAN, in our DFT code (1 atoms): 19 s on 8 vCPUs (AMD EPYC).", "the free atom in r²SCAN+rVV10, in our DFT code (1 atoms): 20 s on 8 vCPUs (AMD EPYC).", "the free atom in PBEsol, in our DFT code (1 atoms): 10 s on 8 vCPUs (AMD EPYC).", "the free atom in HSE06, in our DFT code (1 atoms): 25 s on 8 vCPUs (AMD EPYC).", "the free atom in DD-PBE0, in our DFT code (1 atoms): 34 s on 8 vCPUs (Intel Xeon).", "the guest's own crystal, relaxed in r²SCAN, in our DFT code (1 atoms): 9 s on 8 vCPUs (AMD EPYC).", "the guest's own crystal, relaxed in r²SCAN+rVV10, in our DFT code (1 atoms): 10 s on 8 vCPUs (AMD EPYC).", "the guest's own crystal, relaxed in PBEsol, in our DFT code (1 atoms): 7 s on 8 vCPUs (AMD EPYC)."]}